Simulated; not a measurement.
{"property": "core-level binding energies and their shifts (XPS)", "surface": "bare InP(110)", "species": "MoF6 (molybdenum hexafluoride), adsorbed whole. Its Mo is bonded to 1 P of the surface.", "structure_from": "r²SCAN+rVV10 in our DFT code relaxed it, after a search with a learned potential. It's the lowest structure found in which the adsorbate stays whole, and its reactions, which may lead lower, weren't searched for. In that functional it lies at -1.12 eV from the clean slab and the free adsorbate.", "series": ["Core levels after adsorption of compounds of Mo on bare InP(110), changing the ligands", "Core levels after adsorption of the compounds MF6 on bare InP(110), changing the central atom M"], "slab": "The slab was cut from the bulk crystal, with 5 atomic layers and a bare, relaxed back. The lowest 2 are held. Here its cell has 30 In, 30 P, Mo and 6 F in all, on 1.47 nm², which makes 0.68 of the added species per nm².", "definition": "A binding energy is the energy that takes one electron out of that atom's core shell, with the other electrons relaxed and the nuclei held, as in the main line of an X-ray photoelectron spectrum (XPS). It counts from the clean face's vacuum level, with the substrate's own lines held where they are on the clean face, as spectra are aligned in practice. A measured spectrum counts from the sample's Fermi level, and so lies several eV lower, so it's the distances between the lines here, the substrate's included, that compare with one. A shift is this line less the other, so that a positive one is a higher binding energy. Its initial-state part is the change in the depth of the shell's Kohn–Sham level without a hole, and its final-state part is the rest, which is negative where the hole is better screened. Satellites, multiplets and vibrations are left out.", "method": "Plane-wave PAW DFT in VASP 6.6.1, in r²SCAN, HSE06 and PBEsol, all on that one structure, with a cutoff of 450 eV, real-space projectors, Gaussian smearing of 0.05 eV, a shifted 2×2 mesh, and the Coulomb kernel cut off across the vacuum. The PAW files are In_d, P_GW, Mo_sv and F. Each energy is the difference of two self-consistent total energies, with and without the hole (ΔSCF). The hole is spherical and has no spin, and the rest of the core is frozen. The runs have no spin. The electron leaves the slab. Our own classical correction turns the thin slab, with a hole in every cell, into a thick solid with one hole. It treats the hole as a charge in a layered dielectric (after Komsa and Pasquarello, Phys. Rev. Lett. 110, 095505, 2013), whose permittivity is the slab's own answer to a field in r²SCAN. With a hole the bands' fillings are held, with few or no empty bands, so VASP's warnings of too few bands and of their order are expected. The energy is minimised until a step gains under 3 meV, or for at most 16 steps (twice, if those still gain over 30), in PBEsol from the ground state's orbitals, and then in each other functional from the last one's. That aims at the state which grows out of the ground state, though where the hole pulls an empty level down, electrons can drift into it. HSE06 took one point of that mesh, plus r²SCAN's change from there to the whole mesh. Charges are Bader's, from critic2, and count the hole's own. They're only a rough guide to a shift, since a hole makes its atom's basin swell, and the border between two atoms of one element moves easily. So a species' gain of Bader electrons overstates what the hole draws from the slab, most of all where its atom is bonded to the surface. A bond here is a distance within about 0.4 Å of the sum of two covalent radii.", "scale": "", "known_errors": "Our lab check was on bare and ended faces of Si, Ge, diamond and SiC, small organic molecules on Si and Ge, and bare III–V faces. r²SCAN missed 31 measured shifts between two lines of one element in one sample by 0.12 eV on average, or 25% of their mean size (HSE06 by 0.12 eV and PBEsol by 0.14 eV), and by 0.6 at most, and had the right sign in 24 of the 25 of 0.2 eV or more. It missed 6 distances between lines of unlike elements by 0.17 eV on average, or 0.06% (HSE06 by 0.16 eV and PBEsol by 0.24 eV), and by 0.3 at most. In a change of those from one species or surface to another it missed by 0.23 eV, or 25% of the changes' mean size. That met our own marks. It had no case like this one, with such a species on this sort of substrate, so these values' errors may be larger. A transition metal's own line in a compound is less sure: r²SCAN missed 6 measured shifts of Ti, Cr, Fe and Co between gases by 0.45 eV on average, or 18% (HSE06 by 0.30 eV). The scale of Mo and In is set in a metallic crystal, and carries over to other materials less well. On such scales r²SCAN's binding energies of gases were off from measurements by -0.1 to +0.1 eV for Sn, -1.2 to -0.3 eV for Ti, -1.1 to -0.3 eV for Cr, +0.3 to +0.4 eV for Fe and +0.2 to +0.9 eV for Co (at most 0.3%), and no other element was tested. A distance between such a line and another element's has that error too, and shifts between like compounds should be surer. On the molecules by which we chose the PAW files, r²SCAN's shifts differed on average from those of all-electron PySCF, whose whole core relaxes, by 0.17 eV for Mo (3%; 4 molecules; 0.04 eV in the final-state part alone), 0.03 eV for F (3%; 8 molecules; 0.01 eV in the final-state part alone), 0.25 eV for P (7%; 6 molecules; 0.10 eV in the final-state part alone) and 0.04 eV for In (2%; 3 molecules; 0.08 eV in the final-state part alone). In tests on a few insulators and semiconductors, a line moved by 0.03 eV on average and 0.16 at most with the holes twice as far apart, at the same coverage (21 holes, in PBEsol); by 0.03 eV on average and 0.10 at most with a thicker slab (9 holes, in PBEsol); by 0.01 eV on average and 0.08 at most with a finer k-mesh (15 holes, in PBEsol); by 0.03 eV on average and 0.13 at most with a cutoff of 600 eV and exact projectors (9 holes, in r²SCAN). Between our thin slabs of one compound, the distance of the substrate's own lines from each other varies by up to about 0.4 eV (0.7 in SrTiO₃). No shift of a surface species from a free molecule was checked against measurements, and such a one also has the error of the face's vacuum level. The lines are for this coverage, and include the field of the species in the other cells. In three PBEsol tests outside metals, a quarter of the coverage moved a line by 0.14 to 0.37 eV, or 14 to 27% of the species' change to the vacuum level. A line also depends on its structure: bonds 0.02 Å shorter moved one molecule's Hf 4f by 0.22 eV.", "substrate": {"about": "Its own lines are of a hole on one atom near the clean slab's middle, which is only 4 Å under its outermost atoms, moved by their initial-state shifts to the mean of that element's atoms there.", "binding_energy_eV": {"In 3d5/2": {"r²SCAN": 449.21, "HSE06": 449.18, "PBEsol": 449.12}, "P 2p3/2": {"r²SCAN": 133.32, "HSE06": 133.34, "PBEsol": 133.51}}, "electronic_permittivity_in_the_slab's_middle_in_r²SCAN": 10.9, "change_of_the_vacuum_level_from_the_clean_face's_in_r²SCAN_eV": 0.45}, "lines": [{"line": "Mo 3d5/2", "atom": "Mo1", "which_is": "Mo in MoF6, bonded to 6 F, and to P of the surface", "atoms_like_it_with_itself": 1, "bond_lengths_ang": {"F": [1.85, 1.85, 1.85, 1.85, 1.96, 1.96], "surface P": [2.72]}, "height_over_the_clean_face's_outermost_heavy_atom_ang": 1.9, "doubt": "Its energy was slow to settle, probably as electrons drifted into a level that the hole pulls down. So every functional's value may include some or all of that transfer, and a measured line may be split, or lie higher. The functionals differ by over 1 eV, which is far more than usual.", "binding_energy_eV": {"r²SCAN": 237.84, "HSE06": 238.78, "PBEsol": 237.32}, "shifts": [{"from": "free MoF6's Mo bonded to 6 F", "eV": {"r²SCAN": -5.83, "HSE06": -6.05, "PBEsol": -5.59}, "initial-state_part_in_r²SCAN_eV": -1.55, "final-state_part_in_r²SCAN_eV": -4.28}], "in_r²SCAN": {"bader_charge_without_and_with_the_hole_e": [2.91, 2.51], "species'_gain_of_bader_electrons_with_the_hole": 1.02, "correction_for_the_hole's_images_already_included_eV": 1.89}}, {"line": "F 1s", "atom": "F2", "which_is": "F in MoF6, bonded to Mo", "atoms_like_it_with_itself": 6, "bond_lengths_ang": {"Mo": [1.85]}, "height_over_the_clean_face's_outermost_heavy_atom_ang": 3.7, "doubt": "Its energy was slow to settle, probably as electrons drifted into a level that the hole pulls down. So every functional's value may include some or all of that transfer, and a measured line may be split, or lie higher. ", "binding_energy_eV": {"r²SCAN": 689.31, "HSE06": 689.36, "PBEsol": 689.4}, "shifts": [{"from": "free MoF6's F bonded to Mo", "eV": {"r²SCAN": -3.83, "HSE06": -3.85, "PBEsol": -3.7}, "initial-state_part_in_r²SCAN_eV": -1.4, "final-state_part_in_r²SCAN_eV": -2.43}], "in_r²SCAN": {"bader_charge_without_and_with_the_hole_e": [-0.53, 0.06], "species'_gain_of_bader_electrons_with_the_hole": 0.63, "range_of_the_like_atoms'_initial-state_shifts_from_this_one_eV": [-0.01, 0.43], "correction_for_the_hole's_images_already_included_eV": 2.32}}, {"line": "P 2p3/2", "atom": "P3", "which_is": "surface P bonded to 3 In, and to Mo of the species", "atoms_like_it_with_itself": 1, "bond_lengths_ang": {"In": [2.54, 2.54, 2.58], "species Mo": [2.72]}, "height_over_the_clean_face's_outermost_heavy_atom_ang": -0.3, "binding_energy_eV": {"r²SCAN": 133.68, "HSE06": 133.8, "PBEsol": 133.82}, "shifts": [{"from": "the substrate's own line", "eV": {"r²SCAN": 0.36, "HSE06": 0.46, "PBEsol": 0.31}, "initial-state_part_in_r²SCAN_eV": 0.36, "final-state_part_in_r²SCAN_eV": 0.0}], "in_r²SCAN": {"bader_charge_without_and_with_the_hole_e": [-0.73, -0.83], "correction_for_the_hole's_images_already_included_eV": 2.04}}], "agreement_of_the_functionals": {"shifts_whose_sign_they_agree_on": 3, "shifts_whose_sign_they_disagree_on": 0, "their_mean_span": "0.25 eV, or 8% of the shifts' mean size"}, "clean_face's_top_atoms'_binding_energies_in_r²SCAN_eV": ["P bonded to 3 In, 0.0 Å deep: 133.15"], "structure": {"about": "In Å, with z along the outward normal. The atoms with lines are numbered, and the rest of the species and the slab's nearest atoms follow.", "cell_ang": [[12.486, 0.0, 0.0], [0.0, 11.772, 0.0], [0.0, 0.0, 23.0]], "atoms": ["Mo1 0.00 0.00 0.00", "F2 0.00 -0.21 1.84", "P3 0.00 -1.69 -2.14", "F -1.31 0.80 -1.21", "F 0.00 1.78 0.52", "F 1.32 0.80 -1.21", "F -1.46 -1.11 0.23", "F 1.46 -1.12 0.22", "In -2.02 2.84 -2.41", "In 2.01 2.84 -2.41", "In -2.22 -2.87 -2.51", "In 2.22 -2.87 -2.51", "In 0.00 -0.26 -4.28", "P -2.10 1.14 -4.27", "P 2.10 1.14 -4.27", "P 0.00 4.23 -1.86", "P 4.22 -1.56 -1.87", "P -4.22 -1.56 -1.87"]}, "run_times": ["the ground state of a slab in VASP, in PBEsol and then r²SCAN, with its answer to a field (67 atoms): 1,176 s on 16 vCPUs (AMD EPYC).", "the ground state of a slab in VASP, in PBEsol and then r²SCAN and then HSE06 (67 atoms): 2,486 s on 16 vCPUs (AMD EPYC).", "a core hole of a slab in VASP, in PBEsol and then r²SCAN, 3 runs (67 atoms): 521 to 998 s each on 16 vCPUs (AMD EPYC, Intel Xeon).", "a core hole of a slab in VASP, in PBEsol and then r²SCAN and then HSE06, 3 runs (67 atoms): 1,290 to 2,503 s each on 16 vCPUs (AMD EPYC)."]}